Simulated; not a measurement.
{"formula": "TaNbGa2", "space_group": "Pmc2_1", "property": "orbital make-up of the electronic states", "method": {"name": "r²SCAN, with Löwdin's projections of the states", "program": "our DFT code", "known_error": "In our tests on 61 crystals, our DFT code and VASP agreed within 0.05 eV on a centre and 1 point on a share nine times in ten, but another choice of orbitals often changes a share by 10 to 60% of itself, and typically moves a centre by 0.1 eV, or by 0.3 for an early metal's d and 0.7 for a metal's p."}, "notes": ["Our DFT code projects the states on free atoms' orbitals, made orthogonal by Löwdin's method, and our own script averages over energy, so counts and shares are approximate.", "A shell's centre is the mean energy of the middle 80% of its filled states, over all its element's atoms, and its marks are the means around their 10% and 90% points. Its count includes its share of the bonds, so a formally empty shell has one too.", "Energies are from the Fermi level, and states are counted down to −17 eV. A shell may have gaps between its marks, so its centre is a mean and needn't be a level. Weight in a distant band can pull a mark far out, and the centre too.", "Densities of states are of both spins, and are converged to about 5%, except beside narrow peaks and in dips. Those at the Fermi level are averaged over about 0.1 eV, so beside a steep edge they take in its tail.", "The rest of the states lies in shells that aren't named, such as most elements' outer s, or in no orbital, as between the atoms. Most metals' empty p shells aren't projected on, so their neighbours' counts and shares take in part of that weight.", "These states are calculated without spin–orbit coupling, which would split Ta 5d."], "values": {"filled_shells": {"Ta 5d": {"electrons_per_atom": 4.0, "centre_eV": -2.39, "lower_mark_eV": -5.9, "upper_mark_eV": -0.8}, "Nb 4d": {"electrons_per_atom": 4.3, "centre_eV": -2.34, "lower_mark_eV": -5.8, "upper_mark_eV": -0.8}, "Ga 4s": {"electrons_per_atom": 1.0, "centre_eV": -7.68, "lower_mark_eV": -10.2, "upper_mark_eV": -3.9}, "Ga 4p": {"electrons_per_atom": 2.3, "centre_eV": -3.65, "lower_mark_eV": -7.9, "upper_mark_eV": -1.7}}, "states_at_the_fermi_level_per_eV_per_atom": 0.18, "mean_states_per_eV_per_atom_in_ranges_from_the_fermi_level": {"−1.5 to 0 eV": 0.45, "−0.3 to 0 eV": 0.14, "0 to 0.3 eV": 0.26, "0 to 1.5 eV": 0.52}, "shares_at_the_fermi_level_percent": {"Nb 4d": 45, "Ta 5d": 41, "Ga 4p": 11, "Ga 4s": 1, "the rest": 3}, "states_at_the_fermi_level_per_eV_per_atom_of_its_element": {"Ta 5d": 0.3, "Nb 4d": 0.33, "Ga 4s": 0.002, "Ga 4p": 0.04}}, "structure": {"cell": {"a": 3.73, "b": 5.237, "c": 6.71}, "sites": [["Ta", "2a", 0, 0.1292, 0], ["Nb", "2b", 0.5, 0.3699, 0.3334], ["Ga", "2a", 0, 0.3901, 0.6177], ["Ga", "2b", 0.5, 0.1106, 0.7154]], "relaxed_in": "r²SCAN", "starting_structure": "a calculated one from the Alexandria database"}, "ground_state": {"method": "r²SCAN", "program": "our DFT code", "energy_above_hull_meV_per_atom": 70, "magnetic_order": "none"}, "notes_on_the_results": {"notes": ["Within 1.5 eV of the Fermi level the density of states, per eV and atom and averaged over about 0.1 eV, is highest (0.86) at the upper end of that range. Within 1.5 eV of the Fermi level it is lowest (0.13) at −0.15 eV."]}, "run_times": {"this_property": ["Our DFT code, r²SCAN single point with density of states (8 atoms, 420 k-points, 2,340-point k-mesh for the density of states): 38 s on 16 vCPUs (AMD EPYC)."]}}